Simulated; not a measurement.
{"formula": "CaMg3Si3O10", "space_group": "P-1", "property": "effective masses", "method": {"name": "r²SCAN without spin–orbit coupling or phonons, as the bare bands' conductivity masses, averaged over each edge's carriers at 300 K", "program": "The DFT code and BoltzTraP2 26.3.1", "known_error": "We have no test on bands as narrow as its holes', whose masses depend strongly on the functional, and whose real carriers often hop as small polarons, while in our tests the electrons' masses of 12 semiconductors were 8% off HSE06's."}, "notes": ["A carrier's mass is the harmonic mean over directions.", "The distance to the next band is the least at one k-point, among the states within 0.1 eV of the edge.", "A density-of-states mass gives the effective density of states at 300 K, and can lie under the conductivity mass where a band isn't parabolic.", "Values are capped at 50 mₑ. A heavier mass is only rough, and the interpolation's noise can make it far too light.", "Coordinates of k are in the reciprocal axes of the conventional cell.", "The remaining notes are on the crystal's structure and ground state.", "The gap in r²SCAN is typically 20 to 30% too narrow, by our tests."], "values": {"electron_mass_mₑ": 0.45, "electron_masses_by_direction_mₑ": {"at 17° from [1−10]": 0.47, "across that direction": 0.44}, "electron_density_of_states_mass_mₑ": 0.44, "effective_density_of_conduction_states_at_300_K_per_cm3": 7.3e+18, "conduction_bottom_at": "Γ", "distance_to_the_next_conduction_band_eV": 1.31, "hole_mass_mₑ": 14, "hole_masses_by_direction_mₑ": {"at 4° from [1−11]": 5.6, "at 15° from [11−1]": 26, "at 16° from [1−1−1]": "over 50"}, "hole_density_of_states_mass_mₑ": 9.8, "effective_density_of_valence_states_at_300_K_per_cm3": 7.7e+20, "valence_top_at": "zone-boundary point k = (0.5, 0.5, 0)", "distance_to_the_next_valence_band_eV": 0.0}, "structure": {"cell": {"a": 8.826, "b": 9.719, "c": 10.284, "alpha": 64.37, "beta": 83.97, "gamma": 65.81}, "sites": [["Ca", "2i", 0.1167, 0.6317, 0.5723], ["Ca", "2i", 0.1315, 0.619, 0.0509], ["Mg", "1a", 0, 0, 0], ["Mg", "1h", 0.5, 0.5, 0.5], ["Mg", "2i", 0.2436, 0.7446, 0.2526], ["Mg", "2i", 0.3326, 0.8471, 0.4595], ["Mg", "2i", 0.347, 0.8339, 0.9499], ["Mg", "2i", 0.4343, 0.9311, 0.1586], ["Mg", "2i", 0.4362, 0.9423, 0.6548], ["Si", "2i", 0.0616, 0.9485, 0.6951], ["Si", "2i", 0.1594, 0.2268, 0.752], ["Si", "2i", 0.1693, 0.2298, 0.2444], ["Si", "2i", 0.2662, 0.3378, 0.4497], ["Si", "2i", 0.279, 0.3344, 0.939], ["Si", "2i", 0.4525, 0.5637, 0.7984], ["O", "2i", 0.0009, 0.2, 0.2987], ["O", "2i", 0.0103, 0.7788, 0.1782], ["O", "2i", 0.1021, 0.8758, 0.3763], ["O", "2i", 0.1169, 0.8749, 0.8671], ["O", "2i", 0.1259, 0.3211, 0.5722], ["O", "2i", 0.141, 0.341, 0.0645], ["O", "2i", 0.1604, 0.3661, 0.3049], ["O", "2i", 0.1792, 0.3684, 0.7951], ["O", "2i", 0.2128, 0.9577, 0.5933], ["O", "2i", 0.2289, 0.9449, 0.0747], ["O", "2i", 0.2761, 0.5082, 0.425], ["O", "2i", 0.3077, 0.5017, 0.9026], ["O", "2i", 0.3307, 0.0655, 0.7856], ["O", "2i", 0.3364, 0.0673, 0.2884], ["O", "2i", 0.3722, 0.6013, 0.1357], ["O", "2i", 0.3769, 0.6165, 0.6371], ["O", "2i", 0.43, 0.1684, 0.4833], ["O", "2i", 0.4366, 0.1635, 0.9916], ["O", "2i", 0.443, 0.7293, 0.339], ["O", "2i", 0.463, 0.7151, 0.819]], "relaxed_in": "r²SCAN", "starting_structure": "a calculated one from the Materials Project"}, "ground_state": {"method": "r²SCAN", "program": "dft", "energy_above_hull_meV_per_atom": 59, "magnetic_order": "none"}, "notes_on_the_results": {"notes": ["Holes, whose edge lies at the zone-boundary point k = (0.5, 0.5, 0): 5.59 mₑ at 4° from [1−11], 26.1 at 15° from [11−1] and 430 at 16° from [1−1−1], with a harmonic mean of 13.7. Their density-of-states mass, with all bands and valleys, is 9.78 mₑ. At the edge's own wavevector, the next band lies 0.09 eV lower. Among the states within 0.1 eV of the edge, that vertical distance falls to zero."]}, "run_times": {"this_property": ["r²SCAN single point with band energies, 5 runs (68 atoms, 18 k-points): from 46 s (bands at 42 k-points) to 4.7 min (bands at 320 k-points) on 16 vCPUs (Intel Xeon), summing to 16 min.", "BoltzTraP2, band interpolation and Boltzmann transport (68 atoms, 8 bands, 514 irreducible k-points): 4 s on 4 vCPUs (AMD EPYC).", "Together these used 4.4 vCPU-hours."]}}